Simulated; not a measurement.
{"material": "amorphous Sc₀.₆Zr₀.₄O₁.₇ on Si", "family": "amorphous insulators on silicon, germanium and other cubic channels", "design": {"channel": "Si", "host": "Sc", "guest": "Zr", "share": 0.4, "nitrogen": 0}, "what": "one periodic stack of amorphous Sc₀.₆Zr₀.₄O₁.₇ and Si(001), with two interfaces", "formula": "Sc26Zr17O89Si88", "method": "A stack is periodic, with two abrupt interfaces on Si(001), and has no native oxide, interlayer, hydrogen or fixed charge. The insulator has just enough extra anions to take the electrons of the faces' cut bonds. The insulator was melted and quenched between the faces by the learned potential PET-MAD, with every mass set to 25 u, under restraints that keep the channel whole, its back bonds free of anions, the anions apart and the film unpolarised. Then r²SCAN relaxed it for up to about eight steps at one k-point, with the channel's inner planes held, and lined up the two sides by the potentials at their atoms. The insulator's edges are medians over 6 cells of the glass alone, which PET-MAD quenched and r²SCAN relaxed. They are from PBE0 with 1/ε∞ of exact exchange, in one snapshot of PET-MAD's zero-point and 300 K vibrations. The channel's edges are HSE06's at r²SCAN's lattice, with the valence edge raised as spin–orbit coupling raises r²SCAN's. The code is our DFT code, but for the channel's lattice and spin–orbit shift and the glass's ε∞, which are VASP's.", "check_against_measurements": {"summary": "This method failed its check, against internal photoemission from one group on 12 channels and photoemission from seven groups on silicon. Between channels, a change in the insulator's conduction edge over the channel's valence edge was 0.68 eV off (root mean square), where 0.5 was allowed and predicting no change gives 0.70. A change of insulator was 0.69 eV off for electrons, against 0.64, and 0.87 for holes, against 0.92. Without silica, both were about twice as far off as predicting no change. Against internal photoemission, the conduction edges of insulators other than silica lay 0.5 eV too low on silicon, on average, and 0.5 eV too high on germanium. Barriers for holes were 0.7 eV too high on average, and Al₂O₃'s and HfO₂'s on silicon 0.9 to 2.3 eV too high. Nine of the alloy channels weren't compared, SiGe among them. The channel's gap, which the barrier for electrons subtracts, is unchecked, as are the density, the permittivity and the bonds.", "properties": {}}, "caveats": ["The potential feels no long-range field, and it sets where the ions near the interface end up, and so the interface's dipole. Melting eight pairs again in r²SCAN moved their mean barriers by up to 0.7 eV, and the standard errors leave that out.", "A stack has a gap if r²SCAN gives it over 0.3 eV at its one k-point. The others are averaged in, and the mean is unsound if they are the majority.", "By our own rule, a cell is partly crystallised if its cations' strongest Bragg peak is over half a perfect crystal's. Glassy ones have 0.15 to 0.4 of it, and some lie between.", "The hybrid's gaps of these glasses can miss those of real films by about 2 eV either way. Silica's is 9.9 eV against a measured 8.9 (Afanas'ev and Stesmans, 2000)."], "against_photoemission": "This very pair wasn't compared. In the check's Sc₂O₃ on Si, the insulator's conduction edge over the channel's valence edge is 0.33 eV below one group's measured value, and the barrier for holes is 0.51 eV above what follows from that group's gap of the insulator. This design may miss by another amount.", "this_stack": {"electron_barrier_ev": 1.094, "hole_barrier_ev": 3.426, "r2scan_gap_at_one_k_point_ev": 1.254}, "mean_of_all_stacks": {"electron_barrier_ev": 1.324, "hole_barrier_ev": 3.195, "percent_with_a_gap": 100.0}, "partly_crystallised": false, "strongest_bragg_peak_of_the_cations": 0.267, "mean_atom_of_the_channel_faces": {"bonds_to_insulator_anions": 2.062, "bonds_to_insulator_cations": 0.0, "bonds_along_the_face": 0.0, "share_with_under_four_bonds": 0.0}, "largest_force_left_ev_angstrom": 0.183, "quench_ps": 13.8, "structure_from_learned_potential": {"lattice_angstrom": [[10.88, 0.0, 0.0], [0.0, 10.88, 0.0], [0.0, 0.0, 31.355]], "sites_fractional": [["Si", 0.0278, 0.0314, 0.4345], ["Si", 0.2358, 0.2376, 0.4368], ["Si", 0.9934, 0.4877, 0.4357], ["Si", 0.2701, 0.7791, 0.4353], ["Si", 0.4818, 0.983, 0.4361], ["Si", 0.7916, 0.2702, 0.4379], ["Si", 0.5171, 0.5261, 0.4324], ["Si", 0.7307, 0.7388, 0.4312], ["Si", 0.13, 0.3774, 0.3914], ["Si", 0.376, 0.1271, 0.393], ["Si", 0.1306, 0.8849, 0.3914], ["Si", 0.3716, 0.6309, 0.391], ["Si", 0.633, 0.3735, 0.3959], ["Si", 0.8852, 0.1326, 0.39], ["Si", 0.625, 0.8835, 0.3901], ["Si", 0.8804, 0.6281, 0.3926], ["Si", 0.0055, 0.2557, 0.3462], ["Si", 0.2541, 0.005, 0.3469], ["Si", 0.0042, 0.7546, 0.3488], ["Si", 0.2517, 0.5024, 0.3476], ["Si", 0.5042, 0.2522, 0.35], ["Si", 0.7546, 0.0056, 0.3479], ["Si", 0.5014, 0.7528, 0.3471], ["Si", 0.7518, 0.5008, 0.3489], ["Si", 0.125, 0.125, 0.3036], ["Si", 0.375, 0.375, 0.3036], ["Si", 0.125, 0.625, 0.3036], ["Si", 0.375, 0.875, 0.3036], ["Si", 0.625, 0.125, 0.3036], ["Si", 0.875, 0.375, 0.3036], ["Si", 0.625, 0.625, 0.3036], ["Si", 0.875, 0.875, 0.3036], ["Si", 0.0, 0.0, 0.2602], ["Si", 0.25, 0.25, 0.2602], ["Si", 0.0, 0.5, 0.2602], ["Si", 0.25, 0.75, 0.2602], ["Si", 0.5, 0.0, 0.2602], ["Si", 0.75, 0.25, 0.2602], ["Si", 0.5, 0.5, 0.2602], ["Si", 0.75, 0.75, 0.2602], ["Si", 0.125, 0.375, 0.2169], ["Si", 0.375, 0.125, 0.2169], ["Si", 0.125, 0.875, 0.2169], ["Si", 0.375, 0.625, 0.2169], ["Si", 0.625, 0.375, 0.2169], ["Si", 0.875, 0.125, 0.2169], ["Si", 0.625, 0.875, 0.2169], ["Si", 0.875, 0.625, 0.2169], ["Si", 0.0, 0.25, 0.1735], ["Si", 0.25, 0.0, 0.1735], ["Si", 0.0, 0.75, 0.1735], ["Si", 0.25, 0.5, 0.1735], ["Si", 0.5, 0.25, 0.1735], ["Si", 0.75, 0.0, 0.1735], ["Si", 0.5, 0.75, 0.1735], ["Si", 0.75, 0.5, 0.1735], ["Si", 0.125, 0.125, 0.1301], ["Si", 0.375, 0.375, 0.1301], ["Si", 0.125, 0.625, 0.1301], ["Si", 0.375, 0.875, 0.1301], ["Si", 0.625, 0.125, 0.1301], ["Si", 0.875, 0.375, 0.1301], ["Si", 0.625, 0.625, 0.1301], ["Si", 0.875, 0.875, 0.1301], ["Si", 0.0023, 0.9953, 0.0853], ["Si", 0.2491, 0.2462, 0.0837], ["Si", 0.0011, 0.4976, 0.0846], ["Si", 0.2578, 0.7429, 0.0903], ["Si", 0.5032, 0.0034, 0.0831], ["Si", 0.7448, 0.2488, 0.0858], ["Si", 0.4992, 0.5045, 0.0876], ["Si", 0.7559, 0.7442, 0.0834], ["Si", 0.111, 0.3605, 0.0394], ["Si", 0.3818, 0.1366, 0.0364], ["Si", 0.1386, 0.8599, 0.0467], ["Si", 0.3739, 0.625, 0.0449], ["Si", 0.6181, 0.3821, 0.0433], ["Si", 0.8614, 0.1107, 0.0429], ["Si", 0.6287, 0.8681, 0.0401], ["Si", 0.8908, 0.6239, 0.0366], ["Si", 0.9545, 0.2524, 0.9988], ["Si", 0.2698, 0.9758, 0.0036], ["Si", 0.0649, 0.7122, 0.9956], ["Si", 0.2074, 0.4534, 0.9812], ["Si", 0.4676, 0.3126, 0.9928], ["Si", 0.7425, 0.9955, 0.9925], ["Si", 0.4732, 0.7658, 0.0011], ["Si", 0.7643, 0.4809, 0.0001], ["Sc", 0.5451, 0.5241, 0.7555], ["O", 0.9601, 0.9703, 0.4748], ["Sc", 0.114, 0.1806, 0.7785], ["O", 0.8277, 0.9529, 0.951], ["Sc", 0.7252, 0.5253, 0.6737], ["O", 0.6245, 0.4087, 0.7121], ["O", 0.6469, 0.6347, 0.7951], ["O", 0.4805, 0.5171, 0.4831], ["O", 0.9336, 0.6081, 0.816], ["O", 0.2889, 0.0135, 0.6197], ["O", 0.4408, 0.0707, 0.7292], ["Sc", 0.7701, 0.5513, 0.8323], ["O", 0.7836, 0.755, 0.6199], ["Sc", 0.0021, 0.5843, 0.6814], ["O", 0.8582, 0.4742, 0.7144], ["O", 0.0504, 0.5303, 0.4816], ["O", 0.6479, 0.3993, 0.629], ["O", 0.1121, 0.577, 0.7359], ["Zr", 0.6518, 0.866, 0.6018], ["O", 0.4033, 0.8194, 0.7733], ["O", 0.038, 0.8007, 0.9554], ["Zr", 0.0235, 0.6895, 0.7722], ["O", 0.8653, 0.3677, 0.5666], ["O", 0.0364, 0.7444, 0.6534], ["Zr", 0.017, 0.9789, 0.9369], ["O", 0.645, 0.4502, 0.8721], ["Sc", 0.4346, 0.7183, 0.6903], ["O", 0.5173, 0.7241, 0.9526], ["O", 0.1794, 0.2782, 0.8452], ["O", 0.9099, 0.9925, 0.7134], ["O", 0.3219, 0.5525, 0.8184], ["O", 0.2436, 0.0498, 0.8059], ["O", 0.2281, 0.7588, 0.5811], ["O", 0.1463, 0.2257, 0.6481], ["O", 0.5409, 0.2952, 0.9476], ["O", 0.1631, 0.0808, 0.7258], ["O", 0.2066, 0.7375, 0.4792], ["O", 0.5126, 0.5037, 0.5674], ["O", 0.9003, 0.2417, 0.6506], ["Sc", 0.7168, 0.1895, 0.6397], ["O", 0.7232, 0.9581, 0.5492], ["O", 0.6931, 0.1821, 0.708], ["O", 0.744, 0.5627, 0.5411], ["O", 0.7404, 0.6907, 0.8819], ["Zr", 0.7918, 0.3198, 0.7406], ["O", 0.621, 0.6572, 0.7089], ["O", 0.3738, 0.3382, 0.6787], ["O", 0.356, 0.4161, 0.9826], ["O", 0.7826, 0.882, 0.8113], ["Zr", 0.3047, 0.9623, 0.7453], ["O", 0.03, 0.9788, 0.6421], ["O", 0.2869, 0.845, 0.6935], ["O", 0.7627, 0.2011, 0.482], ["Sc", 0.4618, 0.4322, 0.6293], ["O", 0.7018, 0.5169, 0.9537], ["O", 0.7274, 0.9982, 0.6432], ["O", 0.7145, 0.1697, 0.7911], ["O", 0.9869, 0.1833, 0.9524], ["Sc", 0.3222, 0.372, 0.8121], ["O", 0.5146, 0.1571, 0.6543], ["O", 0.5413, 0.7596, 0.5586], ["Zr", 0.6144, 0.2856, 0.8288], ["O", 0.6841, 0.1987, 0.5785], ["Zr", 0.0227, 0.3598, 0.6163], ["Sc", 0.5847, 0.999, 0.6889], ["Sc", 0.6103, 0.647, 0.5134], ["Sc", 0.1839, 0.8665, 0.6353], ["O", 0.3949, 0.0512, 0.9107], ["O", 0.9564, 0.9016, 0.8797], ["O", 0.6245, 0.6328, 0.4425], ["Sc", 0.7446, 0.3524, 0.9179], ["O", 0.4891, 0.35, 0.778], ["O", 0.9678, 0.757, 0.5445], ["Zr", 0.6782, 0.3837, 0.5636], ["Zr", 0.8235, 0.0311, 0.7692], ["O", 0.3738, 0.8754, 0.9798], ["O", 0.989, 0.0435, 0.8016], ["O", 0.5361, 0.0378, 0.4794], ["O", 0.1761, 0.0167, 0.9667], ["O", 0.0379, 0.5313, 0.5667], ["O", 0.3847, 0.8714, 0.4472], ["O", 0.1522, 0.7989, 0.7992], ["Sc", 0.996, 0.3862, 0.5239], ["Sc", 0.8803, 0.6232, 0.5812], ["O", 0.128, 0.1371, 0.4508], ["O", 0.8973, 0.3759, 0.4543], ["Zr", 0.0211, 0.1222, 0.6827], ["Sc", 0.296, 0.1243, 0.8629], ["Sc", 0.8629, 0.8814, 0.5159], ["O", 0.3732, 0.3095, 0.5887], ["O", 0.293, 0.3053, 0.4788], ["Sc", 0.0993, 0.9441, 0.8389], ["O", 0.6335, 0.0796, 0.9743], ["O", 0.5556, 0.3028, 0.5209], ["Sc", 0.6435, 0.1239, 0.5202], ["O", 0.4098, 0.6077, 0.6393], ["O", 0.6876, 0.2056, 0.8824], ["Zr", 0.1356, 0.6642, 0.5329], ["O", 0.8489, 0.3579, 0.9811], ["O", 0.7348, 0.4036, 0.7948], ["O", 0.4699, 0.7161, 0.8708], ["O", 0.9048, 0.3608, 0.886], ["Sc", 0.9001, 0.863, 0.6662], ["O", 0.2889, 0.5492, 0.541], ["O", 0.28, 0.8642, 0.8699], ["O", 0.9501, 0.2196, 0.7436], ["Zr", 0.0614, 0.2823, 0.8982], ["Sc", 0.5076, 0.2516, 0.715], ["Zr", 0.7712, 0.8675, 0.8752], ["O", 0.8926, 0.7371, 0.7277], ["Sc", 0.2444, 0.4513, 0.712], ["Zr", 0.3351, 0.7325, 0.8235], ["O", 0.4361, 0.242, 0.8493], ["Sc", 0.5617, 0.1252, 0.9199], ["O", 0.5291, 0.8536, 0.6526], ["O", 0.6034, 0.9354, 0.8942], ["O", 0.1247, 0.4654, 0.6596], ["Zr", 0.3894, 0.3905, 0.5265], ["Zr", 0.3253, 0.1801, 0.6329], ["O", 0.6829, 0.926, 0.7364], ["Sc", 0.5949, 0.6088, 0.908], ["O", 0.2235, 0.3291, 0.7602], ["O", 0.7497, 0.7737, 0.4819], ["O", 0.1122, 0.0858, 0.8873], ["O", 0.1613, 0.5995, 0.9802], ["Sc", 0.7175, 0.7582, 0.7549], ["O", 0.0986, 0.2985, 0.5631], ["O", 0.1558, 0.3893, 0.9371], ["O", 0.8823, 0.5224, 0.6353], ["Sc", 0.3901, 0.6646, 0.5793], ["O", 0.3867, 0.568, 0.7262], ["Zr", 0.4298, 0.8653, 0.9101]]}, "structure_after_r2scan": {"lattice_angstrom": [[10.88, 0.0, 0.0], [0.0, 10.88, 0.0], [0.0, 0.0, 31.355]], "sites_fractional": [["Si", 0.0236, 0.0305, 0.4343], ["Si", 0.2299, 0.2354, 0.4361], ["Si", 0.9884, 0.4867, 0.4353], ["Si", 0.2671, 0.7778, 0.4358], ["Si", 0.4767, 0.9805, 0.4359], ["Si", 0.7869, 0.2693, 0.4376], ["Si", 0.5136, 0.5258, 0.4323], ["Si", 0.7276, 0.7383, 0.4309], ["Si", 0.1266, 0.3775, 0.3915], ["Si", 0.3723, 0.1256, 0.3932], ["Si", 0.1282, 0.884, 0.3921], ["Si", 0.3684, 0.6303, 0.3913], ["Si", 0.6291, 0.3727, 0.3962], ["Si", 0.8814, 0.1317, 0.3902], ["Si", 0.6221, 0.8832, 0.3904], ["Si", 0.8783, 0.6287, 0.3928], ["Si", 0.0034, 0.2542, 0.3462], ["Si", 0.2519, 0.0032, 0.3469], ["Si", 0.0036, 0.754, 0.3486], ["Si", 0.2502, 0.5012, 0.3474], ["Si", 0.502, 0.2502, 0.3498], ["Si", 0.7528, 0.0042, 0.3477], ["Si", 0.5, 0.7512, 0.3471], ["Si", 0.7501, 0.4997, 0.349], ["Si", 0.125, 0.125, 0.3036], ["Si", 0.375, 0.375, 0.3036], ["Si", 0.125, 0.625, 0.3036], ["Si", 0.375, 0.875, 0.3036], ["Si", 0.625, 0.125, 0.3036], ["Si", 0.875, 0.375, 0.3036], ["Si", 0.625, 0.625, 0.3036], ["Si", 0.875, 0.875, 0.3036], ["Si", 0.0, 0.0, 0.2602], ["Si", 0.25, 0.25, 0.2602], ["Si", 0.0, 0.5, 0.2602], ["Si", 0.25, 0.75, 0.2602], ["Si", 0.5, 0.0, 0.2602], ["Si", 0.75, 0.25, 0.2602], ["Si", 0.5, 0.5, 0.2602], ["Si", 0.75, 0.75, 0.2602], ["Si", 0.125, 0.375, 0.2169], ["Si", 0.375, 0.125, 0.2169], ["Si", 0.125, 0.875, 0.2169], ["Si", 0.375, 0.625, 0.2169], ["Si", 0.625, 0.375, 0.2169], ["Si", 0.875, 0.125, 0.2169], ["Si", 0.625, 0.875, 0.2169], ["Si", 0.875, 0.625, 0.2169], ["Si", 0.0, 0.25, 0.1735], ["Si", 0.25, 0.0, 0.1735], ["Si", 0.0, 0.75, 0.1735], ["Si", 0.25, 0.5, 0.1735], ["Si", 0.5, 0.25, 0.1735], ["Si", 0.75, 0.0, 0.1735], ["Si", 0.5, 0.75, 0.1735], ["Si", 0.75, 0.5, 0.1735], ["Si", 0.125, 0.125, 0.1301], ["Si", 0.375, 0.375, 0.1301], ["Si", 0.125, 0.625, 0.1301], ["Si", 0.375, 0.875, 0.1301], ["Si", 0.625, 0.125, 0.1301], ["Si", 0.875, 0.375, 0.1301], ["Si", 0.625, 0.625, 0.1301], ["Si", 0.875, 0.875, 0.1301], ["Si", 0.001, 0.9952, 0.0857], ["Si", 0.2484, 0.2467, 0.0839], ["Si", 0.0, 0.4981, 0.0851], ["Si", 0.259, 0.741, 0.09], ["Si", 0.5019, 0.0037, 0.0833], ["Si", 0.7436, 0.2493, 0.0862], ["Si", 0.4942, 0.5086, 0.0873], ["Si", 0.7541, 0.7448, 0.0841], ["Si", 0.1085, 0.3606, 0.0403], ["Si", 0.3794, 0.1347, 0.0361], ["Si", 0.1346, 0.8586, 0.0481], ["Si", 0.3523, 0.607, 0.0419], ["Si", 0.6137, 0.3818, 0.0446], ["Si", 0.857, 0.1081, 0.0436], ["Si", 0.6215, 0.8624, 0.0405], ["Si", 0.8857, 0.6239, 0.0374], ["Si", 0.95, 0.2523, 0.0006], ["Si", 0.2625, 0.9746, 0.0045], ["Si", 0.0554, 0.7147, 0.997], ["Si", 0.2097, 0.4618, 0.9853], ["Si", 0.4676, 0.309, 0.9933], ["Si", 0.7335, 0.9932, 0.9945], ["Si", 0.4611, 0.7578, 0.0037], ["Si", 0.7591, 0.4794, 0.0015], ["Sc", 0.5226, 0.5207, 0.7564], ["O", 0.9557, 0.9703, 0.4752], ["Sc", 0.0987, 0.1756, 0.779], ["O", 0.818, 0.9553, 0.9521], ["Sc", 0.706, 0.5195, 0.6749], ["O", 0.6062, 0.4044, 0.7133], ["O", 0.6272, 0.6309, 0.7954], ["O", 0.4758, 0.5185, 0.4834], ["O", 0.9119, 0.6101, 0.8145], ["O", 0.273, 0.0095, 0.6207], ["O", 0.4242, 0.0653, 0.7296], ["Sc", 0.7511, 0.5501, 0.833], ["O", 0.7714, 0.7601, 0.6191], ["Sc", 0.9824, 0.5793, 0.682], ["O", 0.8396, 0.4689, 0.7149], ["O", 0.0422, 0.5284, 0.4822], ["O", 0.6307, 0.3943, 0.63], ["O", 0.093, 0.5724, 0.7366], ["Zr", 0.6379, 0.8683, 0.601], ["O", 0.3891, 0.818, 0.7749], ["O", 0.0242, 0.8042, 0.9572], ["Zr", 0.0072, 0.689, 0.7721], ["O", 0.8521, 0.3618, 0.5669], ["O", 0.0195, 0.739, 0.653], ["Zr", 0.0074, 0.9802, 0.9383], ["O", 0.6326, 0.4455, 0.8733], ["Sc", 0.4191, 0.7138, 0.689], ["O", 0.5057, 0.7183, 0.9544], ["O", 0.1718, 0.2756, 0.8475], ["O", 0.8934, 0.9891, 0.7135], ["O", 0.3227, 0.5471, 0.817], ["O", 0.2286, 0.0466, 0.8059], ["O", 0.216, 0.7538, 0.5815], ["O", 0.1289, 0.2218, 0.6482], ["O", 0.545, 0.2905, 0.9486], ["O", 0.1465, 0.0766, 0.7262], ["O", 0.2009, 0.7352, 0.4796], ["O", 0.4994, 0.4998, 0.5685], ["O", 0.8825, 0.2383, 0.651], ["Sc", 0.6986, 0.1881, 0.6399], ["O", 0.7146, 0.9583, 0.5493], ["O", 0.6734, 0.178, 0.7089], ["O", 0.733, 0.5631, 0.5429], ["O", 0.7257, 0.6874, 0.8824], ["Zr", 0.7736, 0.3141, 0.7417], ["O", 0.6032, 0.6531, 0.7094], ["O", 0.3552, 0.3339, 0.6785], ["O", 0.3551, 0.4048, 0.9793], ["O", 0.7688, 0.8768, 0.8118], ["Zr", 0.2881, 0.9574, 0.7457], ["O", 0.0151, 0.9749, 0.6429], ["O", 0.2707, 0.8393, 0.6937], ["O", 0.7599, 0.2013, 0.4824], ["Sc", 0.4443, 0.428, 0.6286], ["O", 0.6964, 0.5147, 0.9547], ["O", 0.7104, 0.9986, 0.6435], ["O", 0.7032, 0.1663, 0.7919], ["O", 0.9829, 0.1834, 0.9541], ["Sc", 0.3101, 0.3657, 0.8132], ["O", 0.4966, 0.1543, 0.6546], ["O", 0.5318, 0.7573, 0.5586], ["Zr", 0.6033, 0.2811, 0.8307], ["O", 0.6699, 0.198, 0.5788], ["Zr", 0.0046, 0.3558, 0.6157], ["Sc", 0.5686, 0.9963, 0.6893], ["Sc", 0.6057, 0.6507, 0.5122], ["Sc", 0.1679, 0.8612, 0.6347], ["O", 0.3874, 0.0469, 0.9116], ["O", 0.9443, 0.8993, 0.8807], ["O", 0.6224, 0.6313, 0.4425], ["Sc", 0.7352, 0.3489, 0.9196], ["O", 0.474, 0.344, 0.778], ["O", 0.9589, 0.7565, 0.5446], ["Zr", 0.6653, 0.3839, 0.5642], ["Zr", 0.8082, 0.0257, 0.7697], ["O", 0.3652, 0.8716, 0.9818], ["O", 0.9754, 0.0357, 0.8015], ["O", 0.5315, 0.0377, 0.4789], ["O", 0.1692, 0.0149, 0.9672], ["O", 0.0231, 0.5279, 0.5672], ["O", 0.3817, 0.8687, 0.4494], ["O", 0.1387, 0.7916, 0.8009], ["Sc", 0.9819, 0.3833, 0.5236], ["Sc", 0.8701, 0.6267, 0.5821], ["O", 0.1229, 0.136, 0.4514], ["O", 0.8914, 0.3759, 0.4541], ["Zr", 0.0041, 0.1198, 0.6831], ["Sc", 0.2847, 0.1167, 0.864], ["Sc", 0.8571, 0.8841, 0.5161], ["O", 0.3586, 0.3047, 0.5876], ["O", 0.2869, 0.3028, 0.4785], ["Sc", 0.0861, 0.9396, 0.8402], ["O", 0.6217, 0.0745, 0.9764], ["O", 0.5484, 0.3031, 0.5205], ["Sc", 0.6365, 0.1253, 0.5193], ["O", 0.3954, 0.6046, 0.6384], ["O", 0.6794, 0.2014, 0.8829], ["Zr", 0.1242, 0.6594, 0.5318], ["O", 0.8427, 0.3559, 0.983], ["O", 0.7213, 0.3995, 0.796], ["O", 0.456, 0.7103, 0.8729], ["O", 0.898, 0.3597, 0.8892], ["Sc", 0.8844, 0.8598, 0.6661], ["O", 0.2769, 0.5452, 0.5408], ["O", 0.2704, 0.8632, 0.8702], ["O", 0.9342, 0.2155, 0.744], ["Zr", 0.0572, 0.2862, 0.9018], ["Sc", 0.488, 0.2484, 0.7159], ["Zr", 0.7606, 0.8634, 0.8762], ["O", 0.8757, 0.734, 0.727], ["Sc", 0.2249, 0.4466, 0.7124], ["Zr", 0.3247, 0.7281, 0.8246], ["O", 0.4256, 0.2356, 0.8495], ["Sc", 0.5554, 0.1183, 0.9213], ["O", 0.5158, 0.8505, 0.6528], ["O", 0.5939, 0.9296, 0.896], ["O", 0.1045, 0.46, 0.6606], ["Zr", 0.3807, 0.3894, 0.5254], ["Zr", 0.3077, 0.1777, 0.6322], ["O", 0.6669, 0.9216, 0.7368], ["Sc", 0.5827, 0.6038, 0.9104], ["O", 0.2073, 0.3254, 0.7612], ["O", 0.7451, 0.7734, 0.4821], ["O", 0.1035, 0.081, 0.8879], ["O", 0.144, 0.6026, 0.9781], ["Sc", 0.7011, 0.7534, 0.7551], ["O", 0.0832, 0.2951, 0.5634], ["O", 0.1495, 0.3931, 0.9405], ["O", 0.862, 0.5219, 0.6356], ["Sc", 0.3787, 0.6621, 0.5781], ["O", 0.3681, 0.5636, 0.7248], ["Zr", 0.4192, 0.8606, 0.912]]}, "definitions": "The barrier for holes is the channel's valence edge less the insulator's, and that for electrons is the insulator's conduction edge less the channel's. By our own rule, the glass's valence edge passes over one filled level for every 20 anions, which in oxides usually puts it 0.2 to 0.7 eV under the highest, and with nitrogen can put it further. Its conduction edge passes over up to as many empty levels that are spread over fewer than ten atoms.", "run_times": ["r²SCAN and HSE06 on the channel's crystal in our DFT code (8 atoms): 26 s on 16 vCPUs (Intel Xeon).", "melt, quench and vibrations of the glass with PET-MAD, 6 runs (108 atoms): 1,836 to 2,384 s each on 4 vCPUs (AMD EPYC).", "r²SCAN relaxation of the glass in our DFT code, 6 runs (108 atoms): 117 to 609 s each on 16 vCPUs (AMD EPYC, Intel Xeon).", "levels of the glass in our DFT code, once with HSE06 and twice with dielectric-dependent PBE0, 6 runs (108 atoms): 247 to 283 s each on 16 vCPUs (AMD EPYC).", "melt and quench of the insulator on the channel with PET-MAD, 10 runs (220 atoms): 997 to 1,579 s each on 16 vCPUs (AMD EPYC).", "r²SCAN relaxation of the stack in our DFT code, 10 runs (220 atoms): 108 to 362 s each on 16 vCPUs (AMD EPYC, Intel Xeon)."]}